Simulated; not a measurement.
{"formula": "NaC2N3", "space_group": "P2_1/c", "property": "Bader charges", "method": {"name": "r²SCAN, with Bader's analysis of the density", "program": "our DFT code", "known_error": "In our tests on over 100 crystals, our DFT code's and VASP's mean charges of an element differed by 0.01 e in the median, and by about 0.3 e at most, in perchlorates, where our DFT code's match a calculation with all the electrons."}, "notes": ["Sites are numbered by element in the order of the structure's list, and are given only where an element's atoms differ by 0.05 e or more.", "A Bader charge is not an oxidation state: in a salt it's usually smaller, and in an alloy it also counts how the atoms share the space.", "Our own script averages the atoms' charges, and gives any maximum of the density on a bond between two like atoms of a non-metal or metalloid to those atoms.", "The remaining notes are on the crystal's structure and ground state.", "The gap in r²SCAN is typically 20 to 30% too narrow, by our tests."], "caution": "The crystal's structure or ground state is in some doubt; see the notes after the results.", "structure": {"cell": {"a": 3.532, "b": 23.23, "c": 11.024, "beta": 98.72}, "sites": [["Na", "4e", 0.117, 0.0106, 0.3535], ["Na", "4e", 0.2385, 0.6128, 0.5723], ["Na", "4e", 0.3382, 0.2439, 0.5094], ["C", "4e", 0.0761, 0.2077, 0.7682], ["C", "4e", 0.2088, 0.7053, 0.2729], ["C", "4e", 0.2989, 0.029, 0.1211], ["C", "4e", 0.3754, 0.6474, 0.1232], ["C", "4e", 0.4421, 0.0944, 0.5308], ["C", "4e", 0.47, 0.6176, 0.3225], ["N", "4e", 0.0585, 0.7454, 0.8133], ["N", "4e", 0.2005, 0.5171, 0.6459], ["N", "4e", 0.2135, 0.1725, 0.8378], ["N", "4e", 0.2279, 0.6983, 0.1526], ["N", "4e", 0.3238, 0.0519, 0.569], ["N", "4e", 0.3385, 0.6676, 0.3617], ["N", "4e", 0.4011, 0.0794, 0.0878], ["N", "4e", 0.4251, 0.6422, 0.0042], ["N", "4e", 0.4801, 0.6043, 0.2036]], "relaxed_in": "r²SCAN", "starting_structure": "a calculated one from the Materials Project"}, "values": {"mean_charges_e": {"Na": 0.89, "C": 1.67, "N": -1.41}, "charges_of_unlike_sites_e": {"C1": 1.73, "C2": 1.62, "C3": 1.71, "C4": 1.62, "C5": 1.74, "C6": 1.62, "N1": -1.45, "N2": -1.44, "N3": -1.48, "N4": -1.32, "N5": -1.49, "N6": -1.33, "N7": -1.45, "N8": -1.44, "N9": -1.32}, "mean_basin_volumes_Å3": {"Na": 9.2, "C": 5.7, "N": 17.7}}, "ground_state": {"method": "r²SCAN", "program": "our DFT code", "energy_above_hull_meV_per_atom": 37, "magnetic_order": "none"}, "notes_on_the_results": {"notes": ["The remaining notes are on the crystal's structure and ground state.", "Learned potentials relaxed some other structures of this formula and put them higher, and DFT didn't calculate them, so one may still be lower."]}, "run_times": {"this_property": ["Our DFT code, r²SCAN single point with Bader charges (72 atoms, 48 k-points): 31 s on 16 vCPUs (AMD EPYC)."]}}